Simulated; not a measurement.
{"formula": "InMo3Te3", "space_group": "P6_3/m", "property": "plasma frequency and Fermi velocity", "method": {"name": "r²SCAN+rVV10", "program": "The DFT code and BoltzTraP2 26.3.1", "known_error": "In our tests on 28 metals, its plasma frequencies missed the measured ones by 13% in the median and were mostly too high, most of all in the magnets Fe and FeSn, at 1.7 and 2.6 times the measured."}, "caution": "Some of these results are doubtful; see the notes after them.", "structure": {"cell": {"a": 9.456, "c": 4.581}, "sites": [["In", "2c", "1/3", "2/3", 0.25], ["Mo", "6h", 0.03, 0.1736, 0.25], ["Te", "6h", 0.373, 0.3073, 0.25]], "relaxed_in": "r²SCAN+rVV10", "starting_structure": "a calculated one from the Materials Project"}, "values": {"plasma_frequency_eV": null, "rms_fermi_velocity_1e5_m_per_s": null, "resistivity_times_mean_free_path_1e-16_ohm_m2": null}, "ground_state": {"method": "r²SCAN+rVV10", "program": "dft", "energy_above_hull_meV_per_atom": 0, "magnetic_order": "none"}, "notes_on_the_results": {"notes": ["The sums over the Fermi surface are at 300 K, without spin–orbit coupling. The plasma frequency is Drude's, unscreened. All electrons are taken to have one mean free path λ, which isn't calculated. Correlations that make electrons heavier are left out. The figures below failed a check, so they are only a guide, and aren't given as values.", "The plasma frequency is 0.24 eV in the ab plane and 2.02 along c, with a root mean square of 1.18. The root-mean-square velocity is 5.44 × 10⁵ m/s. On their own k-mesh, these sums have 0.046 states per eV and atom at the Fermi level.", "The resistivity times λ is 4000 × 10⁻¹⁶ Ω m² in the ab plane and 72.4 along c, with a harmonic mean of 209. A product of over 999 isn't given as a value, since it is only rough, and the k-mesh's noise can make it far too low.", "These figures aren't settled: between the two densest k-meshes that were used, the lowest, the middle and the highest plasma frequency differ by 0.00, 0.00 and 0.73 eV, and their root mean square by 35%.", "These figures fail our check of the slopes at some points, where the interpolated ones are about 24% too shallow."]}, "run_times": {"this_property": ["r²SCAN+rVV10 single point with band energies, 22 runs (14 atoms, 112 k-points): from 7 s (bands at 30 k-points) to 94 s (bands at 1,275 k-points) on 16 vCPUs (AMD EPYC), summing to 20 min.", "BoltzTraP2, band interpolation and Boltzmann transport, 5 runs (14 atoms, 3 bands): from 3 s (30 irreducible k-points) to 11 s (1,302 irreducible k-points) on 4 vCPUs (AMD EPYC), summing to 24 s.", "BoltzTraP2, band interpolation and Boltzmann transport, 2 runs (14 atoms, 3 bands): 59 s (3,567 irreducible k-points) and 5.3 min (10,200 irreducible k-points) on 32 vCPUs (AMD EPYC).", "Together these used 8.8 vCPU-hours."]}}